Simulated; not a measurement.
{"formula": "Zr2TiZnN", "space_group": "P4/mmm", "property": "electric field gradients and quadrupole couplings", "method": {"name": "r²SCAN", "program": "dft", "known_error": "In our tests on 74 crystals, none a known magnet or with a U, 83 quadrupole couplings lay typically 10% from the measured ones, but small ones can be far off, and in four salts with nearly degenerate d orbitals Fe's Mössbauer splittings were mostly 1.6 to 3 times too large."}, "notes": ["The gradients are for atoms at rest. Vzz is the tensor's principal value of largest size. A coupling is the size of eQVzz/h, for the isotope's tabulated quadrupole moment Q (Stone, IAEA, INDC(NDS)-0833, 2021).", "The gradients are those of the magnetic state, whose order, uneven filling of the orbitals or slight distortion can give a site a gradient or an asymmetry that the structure's symmetry forbids. Where it makes a site's atoms differ, the largest is given. An NQR line leaves out the hyperfine field of that order, which would split it.", "The remaining notes are on the crystal's structure and ground state.", "r²SCAN can give a metal moments that are too large, or that the real one lacks, and can choose the wrong order."], "caution": "Some of these results are doubtful; see the notes after them.", "values": {"sites": {"Zr": {"Vzz_1e21_V_per_m2": -12.6, "asymmetry": 0.12, "isotope": "91Zr", "quadrupole_coupling_size_MHz": 53.7, "highest_NQR_line_MHz": 16.1}, "Ti": {"Vzz_1e21_V_per_m2": -11.5, "asymmetry": 0.0, "isotope": "49Ti", "quadrupole_coupling_size_MHz": 68.9, "highest_NQR_line_MHz": 14.8}, "Zn": {"Vzz_1e21_V_per_m2": -1.55, "asymmetry": 0.0, "isotope": "67Zn", "quadrupole_coupling_size_MHz": 4.56, "highest_NQR_line_MHz": 1.37}, "N": {"Vzz_1e21_V_per_m2": -1.8, "asymmetry": 0.0, "Vzz_axis": "along c (towards a neighbouring Ti)", "isotope": "14N", "quadrupole_coupling_size_MHz": 0.892, "highest_NQR_line_MHz": 0.669}}}, "structure": {"cell": {"a": 4.491, "c": 4.023}, "sites": [["Zr", "2e", 0, 0.5, 0.5], ["Ti", "1a", 0, 0, 0], ["Zn", "1c", 0.5, 0.5, 0], ["N", "1b", 0, 0, 0.5]], "relaxed_in": "r²SCAN", "starting_structure": "a calculated one from the Alexandria database"}, "ground_state": {"method": "r²SCAN", "program": "dft", "energy_above_hull_meV_per_atom": 59, "magnetic_order": "ferromagnetic", "kind_of_order_is_decided_in_this_method": false}, "notes_on_the_results": {"notes": ["By Löwdin's projections, N's p orbital along the axis of Vzz holds 1.45 electrons, and the two across it 1.40 each on average. These counts move charge from anions to cations, so they compare only between sites with like neighbours, and to about 0.03 electron. In our tests an imbalance of under 0.2 electron followed the gradient poorly.", "At Zr, Ti and Zn, a coarser mesh of k-points may change the gradient by up to a quarter, or by 0.04 × 10²¹ V/m² where it is small.", "The remaining notes are on the crystal's structure and ground state.", "The magnetic order is undecided, since the lowest states are too close to rank with confidence."]}, "run_times": {"this_property": ["r²SCAN single point with electric field gradients (5 atoms, 4,536 k-points, spin-polarised): 40 s on 16 vCPUs (AMD EPYC).", "r²SCAN single point with electric field gradients (5 atoms, 2,156 k-points, spin-polarised): 45 s on 4 vCPUs (AMD EPYC).", "r²SCAN single point (5 atoms, 1,024 k-points, spin-polarised): 44 s on 4 vCPUs (AMD EPYC).", "Together these used 17 vCPU-minutes."]}}